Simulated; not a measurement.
{"series": "The ions of ReX3, in the gas", "what_changes": "the ligand X", "about": "These values are gathered from the members' own records, and the series may have further members that aren't given here. A pair of members is compared in the methods that have both. The methods disagree on it if two put it in opposite orders, each by more than any stated margin, and it's otherwise too close to tell if one is within that margin. Signs are counted likewise. A percentage is null where the mean size is within the margin. Agreement between methods doesn't show that they're right.", "quantities": [{"quantity": "the vertical ionisation energy, in eV", "methods_and_checks": ["Single points in PySCF, in a triple-zeta basis with diffuse functions (quadruple zeta for CCSD(T)), on ωB97X-D3(BJ) structures, with a shared spin–orbit shift and, unless the value is vertical, zero-point energy. A member may never have been made. The check that follows covers only the members that are marked as within it. On 24 measured vertical ionisation energies of transition metals' compounds (d⁰ and d¹⁰ halides and oxides, metallocenes and two carbonyls), ωB97M-V is off by a mean of 0.22 eV (2.3%), which passes the limit of 5% that was set beforehand, as do its trends."], "members": [{"member": "ReH3 (X = H)", "note": "In the reference determinant of CCSD(T), ReH3⁺ at the neutral's structure is a mixture of spins (⟨S²⟩ is 4.06, against 3.75 for a pure quartet), which makes CCSD(T) and B2GP-PLYP-D3(BJ) less sure. The triplet of ReH3 lies too close to its quintet to be sure of its spin.", "ωB97M-V": 9.0, "PBE0-D3(BJ)": 8.93, "r²SCAN-D4": 8.87, "B2GP-PLYP-D3(BJ)": 8.98, "CCSD(T)": 8.96}, {"member": "ReMe3 (X = Me)", "note": "It's within the check.", "ωB97M-V": 6.59, "PBE0-D3(BJ)": 6.39, "r²SCAN-D4": 6.4, "B2GP-PLYP-D3(BJ)": 6.56, "CCSD(T)": 6.58}, {"member": "ReF3 (X = F)", "ωB97M-V": 9.12, "PBE0-D3(BJ)": 8.93, "r²SCAN-D4": 8.86, "B2GP-PLYP-D3(BJ)": 9.02, "CCSD(T)": 9.02}, {"member": "ReCl3 (X = Cl)", "ωB97M-V": 8.99, "PBE0-D3(BJ)": 8.85, "r²SCAN-D4": 8.66, "B2GP-PLYP-D3(BJ)": 8.75, "CCSD(T)": 8.87}, {"member": "ReBr3 (X = Br)", "ωB97M-V": 8.66, "PBE0-D3(BJ)": 8.44, "r²SCAN-D4": 8.26, "B2GP-PLYP-D3(BJ)": 8.31, "CCSD(T)": 8.47}, {"member": "ReI3 (X = I)", "ωB97M-V": 8.16, "PBE0-D3(BJ)": 7.88, "r²SCAN-D4": 7.71, "B2GP-PLYP-D3(BJ)": 7.7, "CCSD(T)": 7.85}, {"member": "Re(OH)3 (X = OH, hydroxo)", "ωB97M-V": 7.83, "PBE0-D3(BJ)": 7.62, "r²SCAN-D4": 7.59, "B2GP-PLYP-D3(BJ)": 7.74, "CCSD(T)": 7.77}], "agreement": {"margin": 0.05, "all methods": {"on_each_member's_sign": {"agree": 7, "disagree": 0}, "on_each_pair's_order": {"agree": 18, "disagree": 0, "too_close_to_tell": 3}}, "PBE0-D3(BJ) against ωB97M-V": {"on_each_member's_sign": {"agree": 7, "disagree": 0}, "on_each_pair's_order": {"agree": 19, "disagree": 0, "too_close_to_tell": 2}, "mean_difference": -0.187, "mean_absolute_difference_as_percent_of_the_mean_size": 2.2, "mean_absolute_difference_in_changes_between_members_as_percent_of_their_mean_size": 7.5}, "r²SCAN-D4 against ωB97M-V": {"on_each_member's_sign": {"agree": 7, "disagree": 0}, "on_each_pair's_order": {"agree": 19, "disagree": 0, "too_close_to_tell": 2}, "mean_difference": -0.286, "mean_absolute_difference_as_percent_of_the_mean_size": 3.4, "mean_absolute_difference_in_changes_between_members_as_percent_of_their_mean_size": 13.7}, "B2GP-PLYP-D3(BJ) against ωB97M-V": {"on_each_member's_sign": {"agree": 7, "disagree": 0}, "on_each_pair's_order": {"agree": 18, "disagree": 0, "too_close_to_tell": 3}, "mean_difference": -0.184, "mean_absolute_difference_as_percent_of_the_mean_size": 2.2, "mean_absolute_difference_in_changes_between_members_as_percent_of_their_mean_size": 19.6}, "CCSD(T) against ωB97M-V": {"on_each_member's_sign": {"agree": 7, "disagree": 0}, "on_each_pair's_order": {"agree": 20, "disagree": 0, "too_close_to_tell": 1}, "mean_difference": -0.119, "mean_absolute_difference_as_percent_of_the_mean_size": 1.4, "mean_absolute_difference_in_changes_between_members_as_percent_of_their_mean_size": 11.7}}}, {"quantity": "the adiabatic ionisation energy, in eV", "methods_and_checks": ["Single points in PySCF, in a triple-zeta basis with diffuse functions (quadruple zeta for CCSD(T)), on ωB97X-D3(BJ) structures, with a shared spin–orbit shift and, unless the value is vertical, zero-point energy. A member may never have been made. Each ion has the lowest form that any start reached. Other isomers weren't searched for, and may lie lower. The check that follows covers only the members that are marked as within it. On 23 measured adiabatic ionisation energies of transition metals' compounds (small oxides, carbonyls, Cp compounds and three monofluorides), ωB97M-V is off by a mean of 0.22 eV (2.9%), which passes the limit of 5% that was set beforehand, as do its trends."], "members": [{"member": "ReH3 (X = H)", "note": "The triplet of ReH3 lies too close to its quintet to be sure of its spin.", "ωB97M-V": 7.71, "PBE0-D3(BJ)": 7.72, "r²SCAN-D4": 7.67, "B2GP-PLYP-D3(BJ)": 7.64, "CCSD(T)": 7.72}, {"member": "ReMe3 (X = Me)", "ωB97M-V": 6.54, "PBE0-D3(BJ)": 6.34, "r²SCAN-D4": 6.34, "B2GP-PLYP-D3(BJ)": 6.5, "CCSD(T)": 6.55}, {"member": "ReF3 (X = F)", "ωB97M-V": 9.02, "PBE0-D3(BJ)": 8.81, "r²SCAN-D4": 8.77, "B2GP-PLYP-D3(BJ)": 8.94, "CCSD(T)": 8.96}, {"member": "ReCl3 (X = Cl)", "ωB97M-V": 8.33, "PBE0-D3(BJ)": 8.19, "r²SCAN-D4": 8.04, "B2GP-PLYP-D3(BJ)": 8.13, "CCSD(T)": 8.3}, {"member": "ReBr3 (X = Br)", "ωB97M-V": 8.11, "PBE0-D3(BJ)": 7.93, "r²SCAN-D4": 7.77, "B2GP-PLYP-D3(BJ)": 7.81, "CCSD(T)": 8.03}, {"member": "ReI3 (X = I)", "ωB97M-V": 7.84, "PBE0-D3(BJ)": 7.59, "r²SCAN-D4": 7.44, "B2GP-PLYP-D3(BJ)": 7.39, "CCSD(T)": 7.62}, {"member": "Re(OH)3 (X = OH, hydroxo)", "note": "The doublet of Re(OH)3⁺ lies too close to its quartet to be sure of its spin.", "ωB97M-V": 7.57, "PBE0-D3(BJ)": 7.39, "r²SCAN-D4": 7.41, "B2GP-PLYP-D3(BJ)": 7.53, "CCSD(T)": 7.59}], "agreement": {"margin": 0.05, "all methods": {"on_each_member's_sign": {"agree": 7, "disagree": 0}, "on_each_pair's_order": {"agree": 19, "disagree": 2}}, "PBE0-D3(BJ) against ωB97M-V": {"on_each_member's_sign": {"agree": 7, "disagree": 0}, "on_each_pair's_order": {"agree": 20, "disagree": 1}, "mean_difference": -0.164, "mean_absolute_difference_as_percent_of_the_mean_size": 2.1, "mean_absolute_difference_in_changes_between_members_as_percent_of_their_mean_size": 10.0}, "r²SCAN-D4 against ωB97M-V": {"on_each_member's_sign": {"agree": 7, "disagree": 0}, "on_each_pair's_order": {"agree": 19, "disagree": 1, "too_close_to_tell": 1}, "mean_difference": -0.24, "mean_absolute_difference_as_percent_of_the_mean_size": 3.0, "mean_absolute_difference_in_changes_between_members_as_percent_of_their_mean_size": 16.3}, "B2GP-PLYP-D3(BJ) against ωB97M-V": {"on_each_member's_sign": {"agree": 7, "disagree": 0}, "on_each_pair's_order": {"agree": 19, "disagree": 2}, "mean_difference": -0.169, "mean_absolute_difference_as_percent_of_the_mean_size": 2.1, "mean_absolute_difference_in_changes_between_members_as_percent_of_their_mean_size": 20.1}, "CCSD(T) against ωB97M-V": {"on_each_member's_sign": {"agree": 7, "disagree": 0}, "on_each_pair's_order": {"agree": 19, "disagree": 1, "too_close_to_tell": 1}, "mean_difference": -0.05, "mean_absolute_difference_as_percent_of_the_mean_size": 0.8, "mean_absolute_difference_in_changes_between_members_as_percent_of_their_mean_size": 10.4}}}, {"quantity": "the adiabatic electron affinity, in eV", "methods_and_checks": ["Single points in PySCF, in a triple-zeta basis with diffuse functions (quadruple zeta for CCSD(T)), on ωB97X-D3(BJ) structures, with a shared spin–orbit shift and, unless the value is vertical, zero-point energy. A member may never have been made. Each ion has the lowest form that any start reached. Other isomers weren't searched for, and may lie lower. The check that follows covers only the members that are marked as within it. On 36 measured adiabatic electron affinities of transition metals' compounds (mostly oxides and carbonyls, with only two halides), ωB97M-V is off by a mean of 0.20 eV (9.8%), which passes the limit of 12% that was set beforehand, as do its trends."], "members": [{"member": "ReH3 (X = H)", "note": "With the spin–orbit shift, which the relaxation lacks, the relaxed ReH3⁻ is 0.07 eV higher than at the neutral's structure, so it may not be the lowest form. The triplet of ReH3 lies too close to its quintet to be sure of its spin.", "ωB97M-V": 1.43, "PBE0-D3(BJ)": 1.19, "r²SCAN-D4": 1.13, "B2GP-PLYP-D3(BJ)": 1.35, "CCSD(T)": 1.36}, {"member": "ReMe3 (X = Me)", "ωB97M-V": 0.6, "PBE0-D3(BJ)": 0.44, "r²SCAN-D4": 0.31, "B2GP-PLYP-D3(BJ)": 0.51, "CCSD(T)": 0.72}, {"member": "ReF3 (X = F)", "ωB97M-V": 1.89, "PBE0-D3(BJ)": 1.83, "r²SCAN-D4": 1.75, "B2GP-PLYP-D3(BJ)": 1.88, "CCSD(T)": 1.97}, {"member": "ReCl3 (X = Cl)", "note": "With the spin–orbit shift, which the relaxation lacks, the relaxed ReCl3⁻ is 0.07 eV higher than at the neutral's structure, so it may not be the lowest form. The quartet of ReCl3⁻ lies too close to its sextet to be sure of its spin.", "ωB97M-V": 2.51, "PBE0-D3(BJ)": 2.36, "r²SCAN-D4": 2.27, "B2GP-PLYP-D3(BJ)": 2.38, "CCSD(T)": 2.54}, {"member": "ReBr3 (X = Br)", "ωB97M-V": 2.7, "PBE0-D3(BJ)": 2.5, "r²SCAN-D4": 2.35, "B2GP-PLYP-D3(BJ)": 2.48, "CCSD(T)": 2.68}, {"member": "ReI3 (X = I)", "ωB97M-V": 3.05, "PBE0-D3(BJ)": 2.81, "r²SCAN-D4": 2.67, "B2GP-PLYP-D3(BJ)": 2.73, "CCSD(T)": 2.94}, {"member": "Re(OH)3 (X = OH, hydroxo)", "ωB97M-V": 0.6, "PBE0-D3(BJ)": 0.51, "r²SCAN-D4": 0.44, "B2GP-PLYP-D3(BJ)": 0.55, "CCSD(T)": 0.7}], "agreement": {"margin": 0.05, "all methods": {"on_each_member's_sign": {"agree": 7, "disagree": 0}, "on_each_pair's_order": {"agree": 20, "disagree": 0, "too_close_to_tell": 1}}, "PBE0-D3(BJ) against ωB97M-V": {"on_each_member's_sign": {"agree": 7, "disagree": 0}, "on_each_pair's_order": {"agree": 20, "disagree": 0, "too_close_to_tell": 1}, "mean_difference": -0.163, "mean_absolute_difference_as_percent_of_the_mean_size": 8.9, "mean_absolute_difference_in_changes_between_members_as_percent_of_their_mean_size": 7.0}, "r²SCAN-D4 against ωB97M-V": {"on_each_member's_sign": {"agree": 7, "disagree": 0}, "on_each_pair's_order": {"agree": 20, "disagree": 0, "too_close_to_tell": 1}, "mean_difference": -0.266, "mean_absolute_difference_as_percent_of_the_mean_size": 14.6, "mean_absolute_difference_in_changes_between_members_as_percent_of_their_mean_size": 9.2}, "B2GP-PLYP-D3(BJ) against ωB97M-V": {"on_each_member's_sign": {"agree": 7, "disagree": 0}, "on_each_pair's_order": {"agree": 20, "disagree": 0, "too_close_to_tell": 1}, "mean_difference": -0.129, "mean_absolute_difference_as_percent_of_the_mean_size": 7.0, "mean_absolute_difference_in_changes_between_members_as_percent_of_their_mean_size": 10.5}, "CCSD(T) against ωB97M-V": {"on_each_member's_sign": {"agree": 7, "disagree": 0}, "on_each_pair's_order": {"agree": 20, "disagree": 0, "too_close_to_tell": 1}, "mean_difference": 0.0186, "mean_absolute_difference_as_percent_of_the_mean_size": 4.1, "mean_absolute_difference_in_changes_between_members_as_percent_of_their_mean_size": 8.9}}}, {"quantity": "the peak of the total cross section for ionisation by electrons, in Å²", "methods_and_checks": ["The binary-encounter-Bethe (BEB) model, on PySCF's Hartree–Fock orbitals with its threshold moved to DFT's ionisation energy, or on G₀W₀'s levels from ωB97X-D3(BJ). Both have core potentials beyond Ne. On 1 measured peak cross section of a transition metal's compound, BEB on Hartree–Fock's levels is off by 0.30 Å² (2.0%), but that is too few to judge."], "members": [{"member": "ReH3 (X = H)", "note": "The triplet of ReH3 lies too close to its quintet to be sure of its spin.", "BEB on Hartree–Fock's levels": 6.68, "BEB on G₀W₀'s levels": 7.65}, {"member": "ReMe3 (X = Me)", "BEB on Hartree–Fock's levels": 15.3, "BEB on G₀W₀'s levels": 18.2}, {"member": "ReF3 (X = F)", "BEB on Hartree–Fock's levels": 7.12, "BEB on G₀W₀'s levels": 8.87}, {"member": "ReCl3 (X = Cl)", "BEB on Hartree–Fock's levels": 13.4, "BEB on G₀W₀'s levels": 15.8}, {"member": "ReBr3 (X = Br)", "BEB on Hartree–Fock's levels": 15.9, "BEB on G₀W₀'s levels": 18.5}, {"member": "ReI3 (X = I)", "BEB on Hartree–Fock's levels": 19.6, "BEB on G₀W₀'s levels": 22.6}, {"member": "Re(OH)3 (X = OH, hydroxo)", "BEB on Hartree–Fock's levels": 10.1, "BEB on G₀W₀'s levels": 12.5}], "agreement": {"BEB on G₀W₀'s levels against BEB on Hartree–Fock's levels": {"on_each_member's_sign": {"agree": 7, "disagree": 0}, "on_each_pair's_order": {"agree": 21, "disagree": 0}, "mean_difference": 2.29, "mean_absolute_difference_as_percent_of_the_mean_size": 18.2, "mean_absolute_difference_in_changes_between_members_as_percent_of_their_mean_size": 14.0}}}, {"quantity": "the mean static electronic polarisability, in Å³", "methods_and_checks": ["ωB97M-V without its VV10 term, in PySCF, with all electrons in x2c-TZVPPall and diffuse functions. The polarisability is the electronic part alone, from the dipole in small static fields. The check that follows covers only the members that are marked as within it. On 16 measured polarisabilities (of hydrides, halides, three metallocenes and OsO4), ωB97M-V is off by a mean of 0.31 Å³ (3.6%), which passes the limit of 6% that was set beforehand, as do its trends."], "members": [{"member": "ReH3 (X = H)", "note": "The triplet of ReH3 lies too close to its quintet to be sure of its spin.", "ωB97M-V": 7.13}, {"member": "ReMe3 (X = Me)", "ωB97M-V": 13.7}, {"member": "ReF3 (X = F)", "ωB97M-V": 6.1}, {"member": "ReCl3 (X = Cl)", "ωB97M-V": 12.4}, {"member": "ReBr3 (X = Br)", "ωB97M-V": 16.1}, {"member": "ReI3 (X = I)", "ωB97M-V": 22.9}, {"member": "Re(OH)3 (X = OH, hydroxo)", "ωB97M-V": 8.62}]}]}